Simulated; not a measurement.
{"formula": "GaAsO4", "space_group": "C222_1", "property": "Seebeck coefficient against doping and temperature", "of": {"carriers": "holes"}, "method": {"name": "Boltzmann equation at a constant relaxation time, on r²SCAN's bands with spin–orbit coupling", "program": "The DFT code and BoltzTraP2 26.3.1", "known_error": "In our only tests with gaps over 1 eV in r²SCAN, on three oxides and TiCoSb, whose gaps reach 2.2 eV, it fell short of all 14 measured coefficients, typically by a third."}, "notes": ["BoltzTraP2 interpolated the bands from 104 k-points that symmetry leaves distinct, and misses further points near the edges by about 1 meV.", "Each mass is that of one parabolic band with as many holes and the same conductivity or Seebeck coefficient.", "The values without an axis are for grains of all orientations side by side.", "While one sign of carrier conducts, the coefficient depends on how the relaxation time changes with energy, and not on its length. The second set of values has scattering in proportion to the density of states, which in doped crystals missed measurements by more, nearly always falling short, and sometimes had the wrong sign.", "Doping only moves the Fermi level in the static crystal's bands, which is crude at 10²¹ per cm³. Phonon drag and polarons are left out, and whether the crystal can be so doped or so heated isn't calculated.", "The remaining notes are on the crystal's structure and ground state.", "A real form can lie above another if it is made at high pressure or temperature. DFT can also misrank two forms, as r²SCAN puts rutile above anatase, and hcp Co above bcc.", "The gap in r²SCAN is typically 20 to 30% too narrow, by our tests."], "caution": "Some of these results are doubtful; see the notes after them.", "structure": {"cell": {"a": 7.045, "b": 7.067, "c": 7.144}, "sites": [["Ga", "4a", 0.1755, 0, 0], ["As", "4b", 0, 0.3291, 0.25], ["O", "8c", 0.0215, 0.2025, 0.0515], ["O", "8c", 0.1922, 0.4671, 0.282]], "relaxed_in": "r²SCAN", "starting_structure": "a calculated one from the Materials Project"}, "values": {"net_doping_per_cm3": [1e+18, 1e+19, 1e+20, 1e+21], "seebeck_coefficient_microvolt_per_K": {"300 K": [747, 549, 355, 181], "600 K": [834, 636, 438, 242], "900 K": [872, 674, 476, 278]}, "seebeck_coefficient_with_scattering_by_density_of_states_microvolt_per_K": {"300 K": [623, 425, 232, 70], "600 K": [759, 560, 363, 177], "900 K": [829, 630, 433, 241]}, "seebeck_coefficient_by_axis_microvolt_per_K": {"a": {"300 K": [747, 549, 355, 176], "600 K": [823, 625, 426, 229], "900 K": [859, 661, 462, 264]}, "b": {"300 K": [715, 517, 324, 162], "600 K": [847, 649, 451, 262], "900 K": [902, 704, 506, 311]}, "c": {"300 K": [760, 562, 368, 193], "600 K": [842, 644, 445, 249], "900 K": [873, 674, 476, 278]}}, "conductivity_over_relaxation_time_1e18_per_ohm_m_s": {"300 K": [0.0047, 0.047, 0.46, 3.9], "600 K": [0.0026, 0.026, 0.26, 2.4], "900 K": [0.0018, 0.018, 0.18, 1.8]}, "conductivity_over_relaxation_time_by_axis_1e18_per_ohm_m_s": {"a": {"300 K": [0.0064, 0.064, 0.63, 5.4], "600 K": [0.0034, 0.034, 0.33, 3.1], "900 K": [0.0023, 0.023, 0.23, 2.1]}, "b": {"300 K": [0.0024, 0.024, 0.23, 1.7], "600 K": [0.0012, 0.012, 0.12, 1.1], "900 K": [0.00096, 0.0096, 0.096, 0.93]}, "c": {"300 K": [0.0053, 0.053, 0.52, 4.6], "600 K": [0.0032, 0.032, 0.32, 3.0], "900 K": [0.0023, 0.023, 0.23, 2.2]}}, "fermi_level_below_the_valence_band_top_eV": {"300 K": [-0.15, -0.09, -0.03, 0.04], "600 K": [-0.39, -0.27, -0.15, -0.03], "900 K": [-0.64, -0.46, -0.28, -0.1]}, "conductivity_mass_in_electron_masses": {"300 K": [6.0, 6.0, 6.2, 7.2], "600 K": [11, 11, 11, 12], "900 K": [15, 15, 15, 16]}, "seebeck_mass_in_electron_masses": {"300 K": [7.1, 7.1, 7.3, 8.1], "600 K": [7.0, 7.0, 7.0, 6.9], "900 K": [6.3, 6.3, 6.3, 6.1]}, "highest_power_factor_over_relaxation_time_1e10_W_per_m_K2_s": {"300 K": 13, "600 K": 14, "900 K": 14}, "doping_at_that_power_factor_per_cm3": {"300 K": 1e+21, "600 K": 1e+21, "900 K": 1e+21}, "seebeck_coefficient_at_that_power_factor_microvolt_per_K": {"300 K": 181, "600 K": 242, "900 K": 278}, "gap_of_these_bands_eV": 4.16}, "ground_state": {"method": "r²SCAN", "program": "dft", "energy_above_hull_meV_per_atom": 13, "magnetic_order": "none"}, "notes_on_the_results": {"notes": ["The holes are so heavy that they may hop rather than move in bands, which the calculation assumes.", "The bands have a gap of 4.16 eV, against a gap of 4.16 eV without spin–orbit coupling.", "Within 0.3 eV of their top, the valence bands have maxima at Γ (one valley), at the zone-boundary point k = (0, 1, 0.5) (one valley, shared by 2 bands, 0.06 eV lower) and at a point near k = (0.71, 0.15, 0) (2 valleys, 0.26 eV lower). Here k is in the reciprocal axes of the conventional cell. Valleys with a barrier of under 15 meV between them count as one.", "The highest power factor is sought among the dopings of 10¹⁷ to 10²¹ per cm³ that give the coefficient the carriers' own sign, and leave the Fermi level within 0.5 eV of the gap. At 300, 600 and 900 K it is still rising at one of those limits.", "The remaining notes are on the crystal's structure and ground state.", "The crystal lies 13 meV per atom above another structure of this formula, a measured one (COD 1518033) in space group P3_121."]}, "run_times": {"this_property": ["r²SCAN+SOC single point with band energies, 3 runs (12 atoms, 72 k-points): from 12 s (bands at 27 k-points) to 21 s (bands at 50 k-points) on 16 vCPUs (AMD EPYC), summing to 52 s.", "BoltzTraP2, band interpolation and Boltzmann transport (12 atoms, 26 bands, 104 irreducible k-points): 7 s on 4 vCPUs (AMD EPYC).", "BoltzTraP2, band interpolation and search for valleys (12 atoms, 26 bands, 104 irreducible k-points): 3 s on 4 vCPUs (AMD EPYC).", "Together these used 15 vCPU-minutes."]}}